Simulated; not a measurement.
{"series": "TiBr4* + SiH3* → TiBr3* + SiH3Br*, on the clean faces of conductors", "what_changes": "the face", "about": "These values are gathered from the members' own records, and the series may have further members that aren't given here. A pair of members is compared in the methods that have both. The methods disagree on it if two put it in opposite orders, each by more than any stated margin, and it's otherwise too close to tell if one is within that margin. Signs are counted likewise. A percentage is null where the mean size is within the margin. Agreement between methods doesn't show that they're right.", "quantities": [{"quantity": "the reaction's energy, in eV", "methods_and_checks": ["Plane-wave PAW DFT. rev-vdW-DF2 made the structures and vibrations, from starts that learned potentials proposed, and r²SCAN+rVV10, optB88-vdW and RPBE are single points on those structures. optB88-vdW is close kin to rev-vdW-DF2, so their agreement shows little, and RPBE has no dispersion, so it binds large fragments too weakly. A star marks what is adsorbed. Each fragment is alone in its cell on a clean face, where a film that grows is crowded and rough. Energies are electronic, with no zero-point energy unless they say so. Against 9 binding energies of H, O and small molecules on Ru, Rh and Ir, derived from measurements, the mean absolute error was 0.33 eV (29% of the mean size) in rev-vdW-DF2, 0.49 (43%) in r²SCAN+rVV10, 0.33 (29%) in optB88-vdW and 0.29 (25%) in RPBE. In rev-vdW-DF2, all of them were too strong. RPBE's error is mostly that of NH₃ and two alkanes, which it binds too weakly or not at all. In rev-vdW-DF2, 7 differences between them of over 0.2 eV (0.61 on average) were 25% off, and 100% had the right sign. So rev-vdW-DF2 missed our pass mark (0.2 eV and 25%, with differences under 50% off and 85% right in sign). Trends between faces are barely tested. No measured case had a halogen, a precursor or a large ligand, or was on Mo or a compound. In all 26 whole reactions that were checked against tabulated enthalpies (of metal halides, carbonyls and RuO₄), all four methods put the way from the gaseous precursor to the film too far uphill, by a mean 1.6 to 1.9 eV a molecule (47% to 57% of the mean size). Their spread doesn't show this error, and how it's shared among the steps is unknown."], "members": [{"member": "C49-TiSi₂(021)", "note": "TiBr4* is taken as it lands from the gas, with no full bond from its Ti to the slab. A form with one may be much lower, and may be the one in which it lands on another face. SiH3Br* is taken as it lands from the gas, with no full bond from its Si to the slab. A form with one may be much lower, and may be the one in which it lands on another face. TiBr3* moves an atom of the slab by 1.33 Å, so it doesn't simply lie on the face as that was cut.", "rev-vdW-DF2": -0.08, "r²SCAN+rVV10": -0.09, "optB88-vdW": 0.01, "RPBE": 0.67}, {"member": "C54-TiSi₂(111)", "note": "SiH3Br* is taken as it lands from the gas, with no full bond from its Si to the slab. A form with one may be much lower, and may be the one in which it lands on another face. SiH3Br* has a pose 0.31 eV lower in rev-vdW-DF2 that counts as broken, though its Si–H distance is only 2.02 Å, so its energy depends on where a bond is taken to end.", "rev-vdW-DF2": 0.3, "r²SCAN+rVV10": 0.37, "optB88-vdW": 0.27, "RPBE": 0.03}, {"member": "C54-TiSi₂(131)", "rev-vdW-DF2": 0.28, "r²SCAN+rVV10": 0.37, "optB88-vdW": 0.15, "RPBE": -0.09}, {"member": "TiSi(210)", "rev-vdW-DF2": -0.07, "r²SCAN+rVV10": -0.14, "optB88-vdW": -0.07, "RPBE": -0.29}], "agreement": {"margin": 0.05, "all methods but RPBE": {"on_each_member's_sign": {"agree": 3, "disagree": 0, "too_close_to_tell": 1}, "on_each_pair's_order": {"agree": 4, "disagree": 0, "too_close_to_tell": 2}}, "all methods": {"on_each_member's_sign": {"agree": 1, "disagree": 2, "too_close_to_tell": 1}, "on_each_pair's_order": {"agree": 2, "disagree": 2, "too_close_to_tell": 2}}, "r²SCAN+rVV10 against rev-vdW-DF2": {"on_each_member's_sign": {"agree": 4, "disagree": 0}, "on_each_pair's_order": {"agree": 4, "disagree": 0, "too_close_to_tell": 2}, "mean_difference": 0.02, "mean_absolute_difference_as_percent_of_the_mean_size": 32.9, "mean_absolute_difference_in_changes_between_members_as_percent_of_their_mean_size": 37.6}, "optB88-vdW against rev-vdW-DF2": {"on_each_member's_sign": {"agree": 3, "disagree": 0, "too_close_to_tell": 1}, "on_each_pair's_order": {"agree": 4, "disagree": 0, "too_close_to_tell": 2}, "mean_difference": -0.0175, "mean_absolute_difference_as_percent_of_the_mean_size": 34.2, "mean_absolute_difference_in_changes_between_members_as_percent_of_their_mean_size": 46.3}, "RPBE against rev-vdW-DF2": {"on_each_member's_sign": {"agree": 1, "disagree": 2, "too_close_to_tell": 1}, "on_each_pair's_order": {"agree": 2, "disagree": 2, "too_close_to_tell": 2}, "mean_difference": -0.0275, "mean_absolute_difference_as_percent_of_the_mean_size": 220.5, "mean_absolute_difference_in_changes_between_members_as_percent_of_their_mean_size": 228.9}}}, {"quantity": "the barrier, as the rise from the reactants to the highest of them, the top and the products, in eV", "methods_and_checks": ["Plane-wave PAW DFT. rev-vdW-DF2 made the structures and vibrations, from starts that learned potentials proposed, and r²SCAN+rVV10, optB88-vdW and RPBE are single points on those structures. optB88-vdW is close kin to rev-vdW-DF2, so their agreement shows little, and RPBE has no dispersion, so it binds large fragments too weakly. A star marks what is adsorbed. Each fragment is alone in its cell on a clean face, where a film that grows is crowded and rough. Energies are electronic, with no zero-point energy unless they say so. Against 15 barriers of small molecules on Ru, Rh, Ir and NiAl, derived from measurements (three are those of functionals that match molecular beams, one of them RPBE), the mean absolute error was 0.41 eV (46% of the mean size) in rev-vdW-DF2, 0.50 (55%) in r²SCAN+rVV10, 0.35 (39%) in optB88-vdW and 0.16 (18%) in RPBE. On average rev-vdW-DF2 put the 7 from the gas 0.56 eV (77%) too low, the 5 splittings on the surface 0.29 eV (31%) too low and the 3 recombinations 0.28 eV (22%) too high. In rev-vdW-DF2, 29 differences between them of over 0.2 eV (0.87 on average) were 58% off, and 86% had the right sign. So rev-vdW-DF2 missed our pass mark (0.2 eV and 25%, with differences under 50% off and 85% right in sign). RPBE met it. Trends between faces are barely tested. No measured case had a halogen, a precursor or a large ligand, or was on Mo or a silicide. In all 26 whole reactions that were checked against tabulated enthalpies (of metal halides, carbonyls and RuO₄), all four methods put the way from the gaseous precursor to the film too far uphill, by a mean 1.6 to 1.9 eV a molecule (47% to 57% of the mean size). Their spread doesn't show this error, and how it's shared among the steps is unknown."], "members": [{"member": "C49-TiSi₂(021)", "note": "TiBr4* is taken as it lands from the gas, with no full bond from its Ti to the slab. A form with one may be much lower, and may be the one in which it lands on another face. SiH3Br* is taken as it lands from the gas, with no full bond from its Si to the slab. A form with one may be much lower, and may be the one in which it lands on another face. TiBr3* moves an atom of the slab by 1.33 Å, so it doesn't simply lie on the face as that was cut. The minimum just before the top, with the reactants side by side, lies 0.40 eV below them apart, so the barrier from there is that much higher.", "rev-vdW-DF2": 0.71, "r²SCAN+rVV10": 0.82, "optB88-vdW": 0.88, "RPBE": 1.15}, {"member": "C54-TiSi₂(111)", "note": "SiH3Br* is taken as it lands from the gas, with no full bond from its Si to the slab. A form with one may be much lower, and may be the one in which it lands on another face. SiH3Br* has a pose 0.31 eV lower in rev-vdW-DF2 that counts as broken, though its Si–H distance is only 2.02 Å, so its energy depends on where a bond is taken to end.", "rev-vdW-DF2": 0.4, "r²SCAN+rVV10": 0.53, "optB88-vdW": 0.49, "RPBE": 0.58}, {"member": "C54-TiSi₂(131)", "r²SCAN+rVV10": 1.26, "optB88-vdW": 0.92, "RPBE": 0.96}, {"member": "TiSi(210)", "note": "The minimum just before the top, with the reactants side by side, lies 0.15 eV below them apart, so the barrier from there is that much higher.", "rev-vdW-DF2": 0.75, "r²SCAN+rVV10": 0.82, "optB88-vdW": 0.7, "RPBE": 0.73}]}]}